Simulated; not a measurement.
{"material": "amorphous Al₂Ge₂O₇ on 4H-SiC", "family": "amorphous insulators on GaN and silicon carbide", "design": {"channel": "4H-SiC", "host": "Ge", "guest": "Al", "share": 0.5, "nitrogen": 0}, "what": "one periodic stack of amorphous Al₂Ge₂O₇ and 4H-SiC(0001), with two interfaces", "formula": "Al20C120Ge20H24O82Si120", "method": "Quenched from the melt with the learned potential PET-MAD, and partly relaxed in r²SCAN with the channel's inner planes held. The barriers use this stack's line-up, HSE06 edges for the channel, and dielectric-dependent PBE0 edges for the vibrating glass. The channel is two mirrored halves, whose backs are capped with hydrogen and face each other across a gap.", "check_against_measurements": {"summary": "Barriers for holes were compared with 18 photoemission values from three groups, mostly of simple oxides on GaN. A change of insulator within one group's values was 0.63 eV off, against 1.03 eV for predicting no change, but among the metal oxides alone it was hardly better than predicting no change. Barriers for electrons failed the same check (1.6 eV off, no better than no change), and oxynitrides, the interface's own dipole and the other properties are unchecked.", "properties": {"barrier for holes": {"bar": "missed, with an error in a change of 0.63 eV, where 0.5 was allowed and predicting no change gives 1.03", "least_change_taken_as_resolved": "0.65 eV"}}, "failed": {"barrier for electrons": "an error in a change of 1.63 eV, against a bar of 0.50 and 1.60 for predicting no change"}}, "known_limit": "Against 12 measured cases on GaN and SiC, ten of this method's conduction edges were within about 0.8 eV, as often high as low. MgO's was about 3 eV too low, and that of an oxide of Al and Ti 1.5 eV too high. So a change in the barrier for electrons between insulators was no better than predicting none.", "caveats": ["By our own rule, a cell is partly crystallised if its cations' strongest Bragg peak is over half a perfect crystal's. Glassy ones have 0.15 to 0.4 of it, and some lie between.", "The hybrid's gaps of these glasses can miss those of real films by about 2 eV either way. Silica's is 9.9 eV against a measured 8.9 (Afanas'ev and Stesmans, 2000), and MgO's barriers on GaN are 2.3 eV for holes and 0.1 for electrons, against a measured 1.2 and 2.8 (Supardan and colleagues, 2019)."], "against_photoemission": "This very pair wasn't compared. In the check's Al₂O₃ on 4H-SiC, the insulator's conduction edge over the channel's valence edge is 0.82 eV below one group's measured value, and the barrier for holes is 0.71 eV above one group's measured value. In the check's Al₂Hf₂O₇ on 4H-SiC, the insulator's conduction edge over the channel's valence edge is 0.24 eV below one group's measured value, and the barrier for holes is 1.01 eV above one group's measured value. This design may miss by another amount.", "quench_ps": 13.8, "partly_crystallised": false, "strongest_bragg_peak_of_the_cations": 0.196, "barriers_ev": {"electrons": null, "holes": null}, "r2scan_gap_at_one_k_point_ev": 0.048, "largest_force_left_ev_angstrom": 0.068, "structure_from_learned_potential": {"lattice_angstrom": [[9.228, 5.328, 0.0], [-9.228, 5.328, 0.0], [0.0, 0.0, 46.07]], "sites_fractional": [["Si", 0.9996, 0.5006, 0.5932], ["Si", 0.1718, 0.8312, 0.5952], ["Si", 0.0025, 0.0107, 0.5995], ["Si", 0.1732, 0.3428, 0.5943], ["Si", 0.3357, 0.6689, 0.5926], ["Si", 0.3399, 0.1651, 0.5983], ["Si", 0.5058, 0.5082, 0.5948], ["Si", 0.6664, 0.8324, 0.5942], ["Si", 0.505, 0.0004, 0.5935], ["Si", 0.67, 0.3391, 0.5946], ["Si", 0.8372, 0.6732, 0.5936], ["Si", 0.8338, 0.1742, 0.5949], ["C", 0.1674, 0.6657, 0.58], ["C", 0.3366, 0.0006, 0.5817], ["C", 0.1725, 0.1708, 0.584], ["C", 0.3387, 0.5047, 0.58], ["C", 0.5025, 0.8344, 0.5796], ["C", 0.5009, 0.3358, 0.5828], ["C", 0.6707, 0.6705, 0.5798], ["C", 0.8346, 0.0041, 0.583], ["C", 0.6676, 0.1709, 0.5805], ["C", 0.8348, 0.5046, 0.5802], ["C", 0.0069, 0.8423, 0.5831], ["C", 0.0025, 0.3348, 0.5803], ["Si", 0.1665, 0.6664, 0.5397], ["Si", 0.3336, 0.0004, 0.5407], ["Si", 0.1677, 0.1666, 0.5417], ["Si", 0.3342, 0.5006, 0.5398], ["Si", 0.5005, 0.8335, 0.5395], ["Si", 0.4995, 0.3332, 0.5411], ["Si", 0.6671, 0.6671, 0.5397], ["Si", 0.834, 0.0008, 0.5412], ["Si", 0.6668, 0.1674, 0.54], ["Si", 0.8332, 0.5007, 0.5399], ["Si", 0.0016, 0.836, 0.5413], ["Si", 0.0003, 0.3332, 0.54], ["C", 0.1667, 0.5, 0.5266], ["C", 0.3333, 0.8333, 0.5266], ["C", 0.1667, 1.0, 0.5266], ["C", 0.3333, 0.3333, 0.5266], ["C", 0.5, 0.6667, 0.5266], ["C", 0.5, 0.1667, 0.5266], ["C", 0.6667, 0.5, 0.5266], ["C", 0.8333, 0.8333, 0.5266], ["C", 0.6667, 1.0, 0.5266], ["C", 0.8333, 0.3333, 0.5266], ["C", 0.0, 0.6667, 0.5266], ["C", 0.0, 0.1667, 0.5266], ["Si", 0.1667, 0.5, 0.4855], ["Si", 0.3333, 0.8333, 0.4855], ["Si", 0.1667, 1.0, 0.4855], ["Si", 0.3333, 0.3333, 0.4855], ["Si", 0.5, 0.6667, 0.4855], ["Si", 0.5, 0.1667, 0.4855], ["Si", 0.6667, 0.5, 0.4855], ["Si", 0.8333, 0.8333, 0.4855], ["Si", 0.6667, 1.0, 0.4855], ["Si", 0.8333, 0.3333, 0.4855], ["Si", 0.0, 0.6667, 0.4855], ["Si", 0.0, 0.1667, 0.4855], ["C", 0.1667, 0.6667, 0.4718], ["C", 0.3333, 0.0, 0.4718], ["C", 0.1667, 0.1667, 0.4718], ["C", 0.3333, 0.5, 0.4718], ["C", 0.5, 0.8333, 0.4718], ["C", 0.5, 0.3333, 0.4718], ["C", 0.6667, 0.6667, 0.4718], ["C", 0.8333, 0.0, 0.4718], ["C", 0.6667, 0.1667, 0.4718], ["C", 0.8333, 0.5, 0.4718], ["C", 0.0, 0.8333, 0.4718], ["C", 0.0, 0.3333, 0.4718], ["Si", 0.1667, 0.6667, 0.4309], ["Si", 0.3333, 0.0, 0.4309], ["Si", 0.1667, 0.1667, 0.4309], ["Si", 0.3333, 0.5, 0.4309], ["Si", 0.5, 0.8333, 0.4309], ["Si", 0.5, 0.3333, 0.4309], ["Si", 0.6667, 0.6667, 0.4309], ["Si", 0.8333, 0.0, 0.4309], ["Si", 0.6667, 0.1667, 0.4309], ["Si", 0.8333, 0.5, 0.4309], ["Si", 0.0, 0.8333, 0.4309], ["Si", 0.0, 0.3333, 0.4309], ["C", 1.0, 0.5, 0.4173], ["C", 0.1667, 0.8333, 0.4173], ["C", 0.0, 0.0, 0.4173], ["C", 0.1667, 0.3333, 0.4173], ["C", 0.3333, 0.6667, 0.4173], ["C", 0.3333, 0.1667, 0.4173], ["C", 0.5, 0.5, 0.4173], ["C", 0.6667, 0.8333, 0.4173], ["C", 0.5, 1.0, 0.4173], ["C", 0.6667, 0.3333, 0.4173], ["C", 0.8333, 0.6667, 0.4173], ["C", 0.8333, 0.1667, 0.4173], ["Si", 1.0, 0.5, 0.3762], ["Si", 0.1667, 0.8333, 0.3762], ["Si", 0.0, 0.0, 0.3762], ["Si", 0.1667, 0.3333, 0.3762], ["Si", 0.3333, 0.6667, 0.3762], ["Si", 0.3333, 0.1667, 0.3762], ["Si", 0.5, 0.5, 0.3762], ["Si", 0.6667, 0.8333, 0.3762], ["Si", 0.5, 1.0, 0.3762], ["Si", 0.6667, 0.3333, 0.3762], ["Si", 0.8333, 0.6667, 0.3762], ["Si", 0.8333, 0.1667, 0.3762], ["C", 0.1667, 0.6667, 0.3625], ["C", 0.3333, 0.0, 0.3625], ["C", 0.1667, 0.1667, 0.3625], ["C", 0.3333, 0.5, 0.3625], ["C", 0.5, 0.8333, 0.3625], ["C", 0.5, 0.3333, 0.3625], ["C", 0.6667, 0.6667, 0.3625], ["C", 0.8333, 0.0, 0.3625], ["C", 0.6667, 0.1667, 0.3625], ["C", 0.8333, 0.5, 0.3625], ["C", 0.0, 0.8333, 0.3625], ["C", 0.0, 0.3333, 0.3625], ["H", 0.1667, 0.6667, 0.3393], ["H", 0.3333, 0.0, 0.3393], ["H", 0.1667, 0.1667, 0.3393], ["H", 0.3333, 0.5, 0.3393], ["H", 0.5, 0.8333, 0.3393], ["H", 0.5, 0.3333, 0.3393], ["H", 0.6667, 0.6667, 0.3393], ["H", 0.8333, 0.0, 0.3393], ["H", 0.6667, 0.1667, 0.3393], ["H", 0.8333, 0.5, 0.3393], ["H", 0.0, 0.8333, 0.3393], ["H", 0.0, 0.3333, 0.3393], ["Si", 0.0029, 0.5056, 0.0015], ["Si", 0.1702, 0.8393, 0.9995], ["Si", 0.9956, 0.9963, 0.9972], ["Si", 0.1671, 0.3393, 0.0011], ["Si", 0.3343, 0.6715, 0.002], ["Si", 0.3354, 0.1736, 0.9995], ["Si", 0.4944, 0.5033, 0.9988], ["Si", 0.6659, 0.8378, 0.9979], ["Si", 0.4984, 0.9996, 0.9976], ["Si", 0.6672, 0.3427, 0.9993], ["Si", 0.8343, 0.6681, 0.9985], ["Si", 0.8369, 0.1793, 0.9981], ["C", 0.1683, 0.6725, 0.0146], ["C", 0.3362, 0.0058, 0.0133], ["C", 0.1632, 0.1669, 0.0125], ["C", 0.3332, 0.504, 0.0152], ["C", 0.5017, 0.8376, 0.0142], ["C", 0.5003, 0.3403, 0.0138], ["C", 0.6666, 0.6696, 0.0121], ["C", 0.8332, 0.0062, 0.0117], ["C", 0.6652, 0.171, 0.0118], ["C", 0.8344, 0.5045, 0.0141], ["C", 0.9996, 0.834, 0.0132], ["C", 0.0005, 0.3377, 0.0148], ["Si", 0.1669, 0.6679, 0.0549], ["Si", 0.3343, 0.0011, 0.054], ["Si", 0.1654, 0.1658, 0.0537], ["Si", 0.3337, 0.5005, 0.0551], ["Si", 0.5009, 0.8346, 0.0544], ["Si", 0.5001, 0.3347, 0.0543], ["Si", 0.6666, 0.6672, 0.0535], ["Si", 0.8334, 0.0013, 0.0533], ["Si", 0.666, 0.167, 0.0534], ["Si", 0.8332, 0.501, 0.0545], ["Si", 0.9997, 0.8333, 0.0539], ["Si", 0.9997, 0.3334, 0.0549], ["C", 0.1667, 0.5, 0.0682], ["C", 0.3333, 0.8333, 0.0682], ["C", 0.1667, 1.0, 0.0682], ["C", 0.3333, 0.3333, 0.0682], ["C", 0.5, 0.6667, 0.0682], ["C", 0.5, 0.1667, 0.0682], ["C", 0.6667, 0.5, 0.0682], ["C", 0.8333, 0.8333, 0.0682], ["C", 0.6667, 1.0, 0.0682], ["C", 0.8333, 0.3333, 0.0682], ["C", 0.0, 0.6667, 0.0682], ["C", 0.0, 0.1667, 0.0682], ["Si", 0.1667, 0.5, 0.1093], ["Si", 0.3333, 0.8333, 0.1093], ["Si", 0.1667, 1.0, 0.1093], ["Si", 0.3333, 0.3333, 0.1093], ["Si", 0.5, 0.6667, 0.1093], ["Si", 0.5, 0.1667, 0.1093], ["Si", 0.6667, 0.5, 0.1093], ["Si", 0.8333, 0.8333, 0.1093], ["Si", 0.6667, 1.0, 0.1093], ["Si", 0.8333, 0.3333, 0.1093], ["Si", 0.0, 0.6667, 0.1093], ["Si", 0.0, 0.1667, 0.1093], ["C", 0.1667, 0.6667, 0.123], ["C", 0.3333, 0.0, 0.123], ["C", 0.1667, 0.1667, 0.123], ["C", 0.3333, 0.5, 0.123], ["C", 0.5, 0.8333, 0.123], ["C", 0.5, 0.3333, 0.123], ["C", 0.6667, 0.6667, 0.123], ["C", 0.8333, 0.0, 0.123], ["C", 0.6667, 0.1667, 0.123], ["C", 0.8333, 0.5, 0.123], ["C", 0.0, 0.8333, 0.123], ["C", 0.0, 0.3333, 0.123], ["Si", 0.1667, 0.6667, 0.164], ["Si", 0.3333, 0.0, 0.164], ["Si", 0.1667, 0.1667, 0.164], ["Si", 0.3333, 0.5, 0.164], ["Si", 0.5, 0.8333, 0.164], ["Si", 0.5, 0.3333, 0.164], ["Si", 0.6667, 0.6667, 0.164], ["Si", 0.8333, 0.0, 0.164], ["Si", 0.6667, 0.1667, 0.164], ["Si", 0.8333, 0.5, 0.164], ["Si", 0.0, 0.8333, 0.164], ["Si", 0.0, 0.3333, 0.164], ["C", 1.0, 0.5, 0.1775], ["C", 0.1667, 0.8333, 0.1775], ["C", 0.0, 0.0, 0.1775], ["C", 0.1667, 0.3333, 0.1775], ["C", 0.3333, 0.6667, 0.1775], ["C", 0.3333, 0.1667, 0.1775], ["C", 0.5, 0.5, 0.1775], ["C", 0.6667, 0.8333, 0.1775], ["C", 0.5, 1.0, 0.1775], ["C", 0.6667, 0.3333, 0.1775], ["C", 0.8333, 0.6667, 0.1775], ["C", 0.8333, 0.1667, 0.1775], ["Si", 1.0, 0.5, 0.2186], ["Si", 0.1667, 0.8333, 0.2186], ["Si", 0.0, 0.0, 0.2186], ["Si", 0.1667, 0.3333, 0.2186], ["Si", 0.3333, 0.6667, 0.2186], ["Si", 0.3333, 0.1667, 0.2186], ["Si", 0.5, 0.5, 0.2186], ["Si", 0.6667, 0.8333, 0.2186], ["Si", 0.5, 1.0, 0.2186], ["Si", 0.6667, 0.3333, 0.2186], ["Si", 0.8333, 0.6667, 0.2186], ["Si", 0.8333, 0.1667, 0.2186], ["C", 0.1667, 0.6667, 0.2323], ["C", 0.3333, 0.0, 0.2323], ["C", 0.1667, 0.1667, 0.2323], ["C", 0.3333, 0.5, 0.2323], ["C", 0.5, 0.8333, 0.2323], ["C", 0.5, 0.3333, 0.2323], ["C", 0.6667, 0.6667, 0.2323], ["C", 0.8333, 0.0, 0.2323], ["C", 0.6667, 0.1667, 0.2323], ["C", 0.8333, 0.5, 0.2323], ["C", 0.0, 0.8333, 0.2323], ["C", 0.0, 0.3333, 0.2323], ["H", 0.1667, 0.6667, 0.2555], ["H", 0.3333, 0.0, 0.2555], ["H", 0.1667, 0.1667, 0.2555], ["H", 0.3333, 0.5, 0.2555], ["H", 0.5, 0.8333, 0.2555], ["H", 0.5, 0.3333, 0.2555], ["H", 0.6667, 0.6667, 0.2555], ["H", 0.8333, 0.0, 0.2555], ["H", 0.6667, 0.1667, 0.2555], ["H", 0.8333, 0.5, 0.2555], ["H", 0.0, 0.8333, 0.2555], ["H", 0.0, 0.3333, 0.2555], ["O", 0.9857, 0.0644, 0.7062], ["O", 0.9162, 0.4233, 0.7692], ["Al", 0.3818, 0.6628, 0.7821], ["Al", 0.9012, 0.1665, 0.8347], ["O", 0.3341, 0.8874, 0.9039], ["O", 0.6766, 0.859, 0.7276], ["O", 0.4865, 0.0855, 0.8117], ["O", 0.3003, 0.1011, 0.9144], ["Ge", 0.5202, 0.4559, 0.7595], ["Al", 0.3338, 0.0271, 0.8838], ["O", 0.102, 0.285, 0.6792], ["O", 0.4869, 0.8194, 0.8599], ["O", 0.0537, 0.8382, 0.9155], ["O", 0.0413, 0.659, 0.724], ["O", 0.9784, 0.05, 0.8272], ["Ge", 0.519, 0.2334, 0.8356], ["O", 0.01, 0.5142, 0.9668], ["O", 0.6526, 0.821, 0.6294], ["Ge", 0.1418, 0.346, 0.8994], ["O", 0.8963, 0.9455, 0.907], ["Al", 0.5795, 0.9932, 0.8766], ["O", 0.5599, 0.3774, 0.9151], ["Al", 0.5447, 0.7369, 0.8323], ["O", 0.8969, 0.9787, 0.773], ["O", 0.6566, 0.8365, 0.9628], ["O", 0.8245, 0.1958, 0.6299], ["Ge", 0.2942, 0.7755, 0.6548], ["O", 0.6384, 0.1101, 0.7591], ["O", 0.1796, 0.0082, 0.8627], ["O", 0.3412, 0.6703, 0.6283], ["O", 0.9044, 0.1796, 0.7409], ["O", 0.7221, 0.5172, 0.8452], ["O", 0.7752, 0.0217, 0.6729], ["Ge", 0.5334, 0.6738, 0.6536], ["O", 0.5822, 0.1398, 0.6739], ["Ge", 0.8638, 0.6975, 0.6647], ["O", 0.182, 0.3692, 0.6288], ["Ge", 0.9516, 0.3757, 0.9403], ["Al", 0.8294, 0.062, 0.9019], ["O", 0.1454, 0.4859, 0.9227], ["Al", 0.898, 0.8198, 0.9365], ["O", 0.5058, 0.9837, 0.6286], ["Ge", 0.218, 0.453, 0.6627], ["O", 0.7672, 0.6465, 0.9116], ["O", 0.3542, 0.1507, 0.6336], ["O", 0.443, 0.5646, 0.7636], ["Al", 0.0652, 0.2691, 0.7185], ["O", 0.9853, 0.4904, 0.6281], ["Al", 0.1481, 0.1373, 0.8456], ["O", 0.6988, 0.7544, 0.8139], ["O", 0.5615, 0.6375, 0.8644], ["O", 0.2267, 0.6578, 0.7703], ["Al", 0.0065, 0.8988, 0.884], ["O", 0.3078, 0.9159, 0.6778], ["O", 0.3617, 0.202, 0.6923], ["Al", 0.5264, 0.8535, 0.9415], ["Al", 0.2301, 0.9164, 0.9312], ["Al", 0.7274, 0.6381, 0.8734], ["O", 0.0864, 0.4516, 0.7217], ["Al", 0.823, 0.2338, 0.7675], ["O", 0.217, 0.2816, 0.7345], ["Ge", 0.4001, 0.1025, 0.6679], ["O", 0.2988, 0.3684, 0.9185], ["O", 0.8786, 0.7919, 0.8593], ["O", 0.6807, 0.3475, 0.6301], ["O", 0.3622, 0.5914, 0.8186], ["O", 0.8314, 0.664, 0.9625], ["Al", 0.4278, 0.6578, 0.883], ["Ge", 0.3179, 0.5172, 0.9457], ["Ge", 0.6984, 0.7117, 0.7179], ["O", 0.3931, 0.539, 0.6764], ["O", 0.5144, 0.5306, 0.6295], ["Ge", 0.6165, 0.0026, 0.6609], ["O", 0.9215, 0.7433, 0.7992], ["Ge", 0.7549, 0.6112, 0.8128], ["O", 0.3443, 0.1881, 0.9652], ["O", 0.8798, 0.8027, 0.7302], ["O", 0.0855, 0.2072, 0.8731], ["Ge", 0.295, 0.1755, 0.7287], ["O", 0.6718, 0.3658, 0.9648], ["O", 0.6973, 0.7, 0.6778], ["O", 0.1825, 0.8089, 0.6298], ["O", 0.8314, 0.6849, 0.6283], ["O", 0.774, 0.0853, 0.8646], ["O", 0.5167, 0.8393, 0.7976], ["O", 0.4408, 0.2691, 0.7536], ["O", 0.4668, 0.4986, 0.9634], ["Ge", 0.8643, 0.9876, 0.737], ["O", 0.1821, 0.8447, 0.9651], ["Ge", 0.2281, 0.426, 0.835], ["O", 0.9769, 0.9647, 0.9629], ["Al", 0.0019, 0.5203, 0.6947], ["O", 0.4401, 0.677, 0.9201], ["O", 0.8629, 0.5411, 0.675], ["Ge", 0.8317, 0.358, 0.6485], ["O", 0.782, 0.1455, 0.8046], ["O", 0.8522, 0.2148, 0.9633], ["O", 0.193, 0.9885, 0.7335], ["O", 0.0444, 0.3489, 0.8274], ["O", 0.9983, 0.0336, 0.6344], ["Al", 0.0524, 0.8361, 0.7175], ["Al", 0.9613, 0.0946, 0.6678], ["O", 0.4848, 0.8144, 0.6706], ["Ge", 0.0709, 0.551, 0.7516], ["O", 0.1703, 0.5964, 0.6718], ["Al", 0.3926, 0.2724, 0.9316], ["O", 0.5067, 0.1068, 0.8676], ["O", 0.0149, 0.8384, 0.6798], ["O", 0.6386, 0.4773, 0.7882], ["O", 0.2569, 0.4978, 0.8715], ["O", 0.4919, 0.9747, 0.9627], ["O", 0.2805, 0.2966, 0.8291], ["O", 0.9532, 0.2441, 0.9129], ["O", 0.6397, 0.9734, 0.9115], ["O", 0.8933, 0.338, 0.6815], ["Al", 0.8894, 0.89, 0.8047], ["O", 0.6171, 0.5315, 0.7266], ["Ge", 0.7266, 0.4813, 0.9328], ["Ge", 0.5884, 0.0289, 0.7926], ["O", 0.3427, 0.674, 0.9665], ["O", 0.1736, 0.364, 0.9664], ["O", 0.8496, 0.4298, 0.9188]]}, "structure_after_r2scan": {"lattice_angstrom": [[9.228, 5.328, 0.0], [-9.228, 5.328, 0.0], [0.0, 0.0, 46.07]], "sites_fractional": [["Si", 0.9974, 0.4967, 0.5933], ["Si", 0.1691, 0.8266, 0.5955], ["Si", 0.9989, 0.0047, 0.5994], ["Si", 0.1701, 0.3381, 0.5946], ["Si", 0.3328, 0.6644, 0.5927], ["Si", 0.3366, 0.1602, 0.5986], ["Si", 0.5028, 0.5028, 0.5947], ["Si", 0.6636, 0.8279, 0.5945], ["Si", 0.5031, 0.9966, 0.5938], ["Si", 0.6673, 0.334, 0.5947], ["Si", 0.8346, 0.6682, 0.5937], ["Si", 0.8325, 0.1696, 0.5946], ["C", 0.1649, 0.6617, 0.5801], ["C", 0.334, 0.9964, 0.5819], ["C", 0.1693, 0.1662, 0.5842], ["C", 0.3356, 0.5, 0.5802], ["C", 0.4997, 0.8304, 0.5799], ["C", 0.498, 0.3308, 0.583], ["C", 0.6681, 0.6661, 0.58], ["C", 0.8317, 0.9992, 0.5829], ["C", 0.6655, 0.1664, 0.5805], ["C", 0.8323, 0.5003, 0.5803], ["C", 0.004, 0.8375, 0.5833], ["C", 0.0007, 0.3313, 0.5803], ["Si", 0.1664, 0.6659, 0.5398], ["Si", 0.3335, 0.9999, 0.5408], ["Si", 0.1675, 0.1662, 0.5418], ["Si", 0.334, 0.5002, 0.5399], ["Si", 0.5003, 0.833, 0.5397], ["Si", 0.4993, 0.3327, 0.5411], ["Si", 0.6669, 0.6668, 0.5399], ["Si", 0.8336, 0.0, 0.5412], ["Si", 0.6666, 0.1668, 0.5401], ["Si", 0.8331, 0.5002, 0.54], ["Si", 0.0015, 0.8354, 0.5413], ["Si", 0.0004, 0.333, 0.54], ["C", 0.1667, 0.5, 0.5266], ["C", 0.3333, 0.8333, 0.5266], ["C", 0.1667, 1.0, 0.5266], ["C", 0.3333, 0.3333, 0.5266], ["C", 0.5, 0.6667, 0.5266], ["C", 0.5, 0.1667, 0.5266], ["C", 0.6667, 0.5, 0.5266], ["C", 0.8333, 0.8333, 0.5266], ["C", 0.6667, 1.0, 0.5266], ["C", 0.8333, 0.3333, 0.5266], ["C", 0.0, 0.6667, 0.5266], ["C", 0.0, 0.1667, 0.5266], ["Si", 0.1667, 0.5, 0.4855], ["Si", 0.3333, 0.8333, 0.4855], ["Si", 0.1667, 1.0, 0.4855], ["Si", 0.3333, 0.3333, 0.4855], ["Si", 0.5, 0.6667, 0.4855], ["Si", 0.5, 0.1667, 0.4855], ["Si", 0.6667, 0.5, 0.4855], ["Si", 0.8333, 0.8333, 0.4855], ["Si", 0.6667, 1.0, 0.4855], ["Si", 0.8333, 0.3333, 0.4855], ["Si", 0.0, 0.6667, 0.4855], ["Si", 0.0, 0.1667, 0.4855], ["C", 0.1667, 0.6667, 0.4718], ["C", 0.3333, 0.0, 0.4718], ["C", 0.1667, 0.1667, 0.4718], ["C", 0.3333, 0.5, 0.4718], ["C", 0.5, 0.8333, 0.4718], ["C", 0.5, 0.3333, 0.4718], ["C", 0.6667, 0.6667, 0.4718], ["C", 0.8333, 0.0, 0.4718], ["C", 0.6667, 0.1667, 0.4718], ["C", 0.8333, 0.5, 0.4718], ["C", 0.0, 0.8333, 0.4718], ["C", 0.0, 0.3333, 0.4718], ["Si", 0.1667, 0.6667, 0.4309], ["Si", 0.3333, 0.0, 0.4309], ["Si", 0.1667, 0.1667, 0.4309], ["Si", 0.3333, 0.5, 0.4309], ["Si", 0.5, 0.8333, 0.4309], ["Si", 0.5, 0.3333, 0.4309], ["Si", 0.6667, 0.6667, 0.4309], ["Si", 0.8333, 0.0, 0.4309], ["Si", 0.6667, 0.1667, 0.4309], ["Si", 0.8333, 0.5, 0.4309], ["Si", 0.0, 0.8333, 0.4309], ["Si", 0.0, 0.3333, 0.4309], ["C", 1.0, 0.5, 0.4173], ["C", 0.1667, 0.8333, 0.4173], ["C", 0.0, 0.0, 0.4173], ["C", 0.1667, 0.3333, 0.4173], ["C", 0.3333, 0.6667, 0.4173], ["C", 0.3333, 0.1667, 0.4173], ["C", 0.5, 0.5, 0.4173], ["C", 0.6667, 0.8333, 0.4173], ["C", 0.5, 1.0, 0.4173], ["C", 0.6667, 0.3333, 0.4173], ["C", 0.8333, 0.6667, 0.4173], ["C", 0.8333, 0.1667, 0.4173], ["Si", 1.0, 0.5, 0.3762], ["Si", 0.1667, 0.8333, 0.3762], ["Si", 0.0, 0.0, 0.3762], ["Si", 0.1667, 0.3333, 0.3762], ["Si", 0.3333, 0.6667, 0.3762], ["Si", 0.3333, 0.1667, 0.3762], ["Si", 0.5, 0.5, 0.3762], ["Si", 0.6667, 0.8333, 0.3762], ["Si", 0.5, 1.0, 0.3762], ["Si", 0.6667, 0.3333, 0.3762], ["Si", 0.8333, 0.6667, 0.3762], ["Si", 0.8333, 0.1667, 0.3762], ["C", 0.1667, 0.6667, 0.3625], ["C", 0.3333, 0.0, 0.3625], ["C", 0.1667, 0.1667, 0.3625], ["C", 0.3333, 0.5, 0.3625], ["C", 0.5, 0.8333, 0.3625], ["C", 0.5, 0.3333, 0.3625], ["C", 0.6667, 0.6667, 0.3625], ["C", 0.8333, 0.0, 0.3625], ["C", 0.6667, 0.1667, 0.3625], ["C", 0.8333, 0.5, 0.3625], ["C", 0.0, 0.8333, 0.3625], ["C", 0.0, 0.3333, 0.3625], ["H", 0.1667, 0.6667, 0.3393], ["H", 0.3333, 0.0, 0.3393], ["H", 0.1667, 0.1667, 0.3393], ["H", 0.3333, 0.5, 0.3393], ["H", 0.5, 0.8333, 0.3393], ["H", 0.5, 0.3333, 0.3393], ["H", 0.6667, 0.6667, 0.3393], ["H", 0.8333, 0.0, 0.3393], ["H", 0.6667, 0.1667, 0.3393], ["H", 0.8333, 0.5, 0.3393], ["H", 0.0, 0.8333, 0.3393], ["H", 0.0, 0.3333, 0.3393], ["Si", 0.0009, 0.5011, 1.0], ["Si", 0.168, 0.8345, 0.0004], ["Si", 0.001, 0.9997, 0.9984], ["Si", 0.1674, 0.3366, 0.0016], ["Si", 0.334, 0.6677, 0.0009], ["Si", 0.3353, 0.1695, 0.9997], ["Si", 0.4952, 0.5003, 0.9988], ["Si", 0.6661, 0.8344, 0.9981], ["Si", 0.4983, 0.9955, 0.9969], ["Si", 0.6678, 0.3412, 0.9981], ["Si", 0.8341, 0.6708, 0.9989], ["Si", 0.8366, 0.1736, 0.9987], ["C", 0.1662, 0.6662, 0.014], ["C", 0.3347, 0.0006, 0.0134], ["C", 0.1648, 0.1658, 0.0135], ["C", 0.3325, 0.501, 0.0151], ["C", 0.4996, 0.8328, 0.0141], ["C", 0.5, 0.3358, 0.0135], ["C", 0.6633, 0.6657, 0.0129], ["C", 0.8321, 0.0014, 0.0123], ["C", 0.6634, 0.1671, 0.0114], ["C", 0.8334, 0.5023, 0.0134], ["C", 0.9996, 0.8335, 0.0141], ["C", 0.9988, 0.3339, 0.0148], ["Si", 0.1669, 0.6668, 0.0546], ["Si", 0.3347, 0.0008, 0.0541], ["Si", 0.1664, 0.1664, 0.0543], ["Si", 0.3341, 0.5009, 0.055], ["Si", 0.5008, 0.8341, 0.0544], ["Si", 0.5009, 0.3347, 0.0542], ["Si", 0.6663, 0.6668, 0.0539], ["Si", 0.8336, 0.0007, 0.0536], ["Si", 0.666, 0.1669, 0.0533], ["Si", 0.8337, 0.501, 0.0541], ["Si", 0.0004, 0.8339, 0.0544], ["Si", 0.0, 0.3337, 0.0548], ["C", 0.1667, 0.5, 0.0682], ["C", 0.3333, 0.8333, 0.0682], ["C", 0.1667, 1.0, 0.0682], ["C", 0.3333, 0.3333, 0.0682], ["C", 0.5, 0.6667, 0.0682], ["C", 0.5, 0.1667, 0.0682], ["C", 0.6667, 0.5, 0.0682], ["C", 0.8333, 0.8333, 0.0682], ["C", 0.6667, 1.0, 0.0682], ["C", 0.8333, 0.3333, 0.0682], ["C", 0.0, 0.6667, 0.0682], ["C", 0.0, 0.1667, 0.0682], ["Si", 0.1667, 0.5, 0.1093], ["Si", 0.3333, 0.8333, 0.1093], ["Si", 0.1667, 1.0, 0.1093], ["Si", 0.3333, 0.3333, 0.1093], ["Si", 0.5, 0.6667, 0.1093], ["Si", 0.5, 0.1667, 0.1093], ["Si", 0.6667, 0.5, 0.1093], ["Si", 0.8333, 0.8333, 0.1093], ["Si", 0.6667, 1.0, 0.1093], ["Si", 0.8333, 0.3333, 0.1093], ["Si", 0.0, 0.6667, 0.1093], ["Si", 0.0, 0.1667, 0.1093], ["C", 0.1667, 0.6667, 0.123], ["C", 0.3333, 0.0, 0.123], ["C", 0.1667, 0.1667, 0.123], ["C", 0.3333, 0.5, 0.123], ["C", 0.5, 0.8333, 0.123], ["C", 0.5, 0.3333, 0.123], ["C", 0.6667, 0.6667, 0.123], ["C", 0.8333, 0.0, 0.123], ["C", 0.6667, 0.1667, 0.123], ["C", 0.8333, 0.5, 0.123], ["C", 0.0, 0.8333, 0.123], ["C", 0.0, 0.3333, 0.123], ["Si", 0.1667, 0.6667, 0.164], ["Si", 0.3333, 0.0, 0.164], ["Si", 0.1667, 0.1667, 0.164], ["Si", 0.3333, 0.5, 0.164], ["Si", 0.5, 0.8333, 0.164], ["Si", 0.5, 0.3333, 0.164], ["Si", 0.6667, 0.6667, 0.164], ["Si", 0.8333, 0.0, 0.164], ["Si", 0.6667, 0.1667, 0.164], ["Si", 0.8333, 0.5, 0.164], ["Si", 0.0, 0.8333, 0.164], ["Si", 0.0, 0.3333, 0.164], ["C", 1.0, 0.5, 0.1775], ["C", 0.1667, 0.8333, 0.1775], ["C", 0.0, 0.0, 0.1775], ["C", 0.1667, 0.3333, 0.1775], ["C", 0.3333, 0.6667, 0.1775], ["C", 0.3333, 0.1667, 0.1775], ["C", 0.5, 0.5, 0.1775], ["C", 0.6667, 0.8333, 0.1775], ["C", 0.5, 1.0, 0.1775], ["C", 0.6667, 0.3333, 0.1775], ["C", 0.8333, 0.6667, 0.1775], ["C", 0.8333, 0.1667, 0.1775], ["Si", 1.0, 0.5, 0.2186], ["Si", 0.1667, 0.8333, 0.2186], ["Si", 0.0, 0.0, 0.2186], ["Si", 0.1667, 0.3333, 0.2186], ["Si", 0.3333, 0.6667, 0.2186], ["Si", 0.3333, 0.1667, 0.2186], ["Si", 0.5, 0.5, 0.2186], ["Si", 0.6667, 0.8333, 0.2186], ["Si", 0.5, 1.0, 0.2186], ["Si", 0.6667, 0.3333, 0.2186], ["Si", 0.8333, 0.6667, 0.2186], ["Si", 0.8333, 0.1667, 0.2186], ["C", 0.1667, 0.6667, 0.2323], ["C", 0.3333, 0.0, 0.2323], ["C", 0.1667, 0.1667, 0.2323], ["C", 0.3333, 0.5, 0.2323], ["C", 0.5, 0.8333, 0.2323], ["C", 0.5, 0.3333, 0.2323], ["C", 0.6667, 0.6667, 0.2323], ["C", 0.8333, 0.0, 0.2323], ["C", 0.6667, 0.1667, 0.2323], ["C", 0.8333, 0.5, 0.2323], ["C", 0.0, 0.8333, 0.2323], ["C", 0.0, 0.3333, 0.2323], ["H", 0.1667, 0.6667, 0.2555], ["H", 0.3333, 0.0, 0.2555], ["H", 0.1667, 0.1667, 0.2555], ["H", 0.3333, 0.5, 0.2555], ["H", 0.5, 0.8333, 0.2555], ["H", 0.5, 0.3333, 0.2555], ["H", 0.6667, 0.6667, 0.2555], ["H", 0.8333, 0.0, 0.2555], ["H", 0.6667, 0.1667, 0.2555], ["H", 0.8333, 0.5, 0.2555], ["H", 0.0, 0.8333, 0.2555], ["H", 0.0, 0.3333, 0.2555], ["O", 0.9676, 0.0383, 0.7053], ["O", 0.8899, 0.3851, 0.7702], ["Al", 0.3575, 0.6166, 0.7815], ["Al", 0.882, 0.1228, 0.8327], ["O", 0.3001, 0.8295, 0.904], ["O", 0.6559, 0.827, 0.7276], ["O", 0.4603, 0.0227, 0.8125], ["O", 0.2612, 0.04, 0.9149], ["Ge", 0.5018, 0.4189, 0.7571], ["Al", 0.3069, 0.9729, 0.884], ["O", 0.0938, 0.266, 0.68], ["O", 0.4804, 0.7781, 0.8591], ["O", 0.0187, 0.7898, 0.9174], ["O", 0.0203, 0.6271, 0.7256], ["O", 0.9566, 0.0035, 0.827], ["Ge", 0.4982, 0.1784, 0.8341], ["O", 0.0014, 0.4951, 0.965], ["O", 0.6453, 0.8115, 0.6298], ["Ge", 0.1348, 0.3072, 0.8992], ["O", 0.8755, 0.9087, 0.9085], ["Al", 0.569, 0.9538, 0.8748], ["O", 0.5244, 0.2714, 0.9124], ["Al", 0.5274, 0.6885, 0.8305], ["O", 0.8773, 0.9466, 0.7721], ["O", 0.655, 0.8302, 0.9631], ["O", 0.8262, 0.1889, 0.6298], ["Ge", 0.2815, 0.7584, 0.6552], ["O", 0.6124, 0.0692, 0.7588], ["O", 0.1517, 0.953, 0.8634], ["O", 0.3339, 0.6599, 0.6287], ["O", 0.8816, 0.147, 0.7404], ["O", 0.7097, 0.4726, 0.8416], ["O", 0.7621, 0.0107, 0.6734], ["Ge", 0.5226, 0.6621, 0.6531], ["O", 0.5649, 0.124, 0.6757], ["Ge", 0.8523, 0.6773, 0.6648], ["O", 0.1738, 0.3576, 0.6294], ["Ge", 0.9534, 0.3497, 0.9399], ["Al", 0.8168, 0.0322, 0.9017], ["O", 0.14, 0.4549, 0.9216], ["Al", 0.9066, 0.8307, 0.941], ["O", 0.5028, 0.9791, 0.629], ["Ge", 0.2092, 0.4351, 0.6636], ["O", 0.7195, 0.5543, 0.9073], ["O", 0.346, 0.1416, 0.6339], ["O", 0.423, 0.5252, 0.7623], ["Al", 0.046, 0.2398, 0.7187], ["O", 0.9814, 0.4853, 0.6283], ["Al", 0.1252, 0.0858, 0.8459], ["O", 0.6838, 0.7114, 0.8124], ["O", 0.5386, 0.5831, 0.862], ["O", 0.2004, 0.6135, 0.7722], ["Al", 0.9768, 0.8488, 0.8852], ["O", 0.2957, 0.8978, 0.6784], ["O", 0.3303, 0.1717, 0.6926], ["Al", 0.514, 0.829, 0.9418], ["Al", 0.1967, 0.8578, 0.9303], ["Al", 0.7034, 0.5813, 0.8705], ["O", 0.0658, 0.4212, 0.7226], ["Al", 0.7965, 0.196, 0.7668], ["O", 0.1888, 0.2431, 0.7371], ["Ge", 0.3835, 0.0844, 0.668], ["O", 0.2921, 0.3335, 0.9191], ["O", 0.8513, 0.745, 0.8606], ["O", 0.6755, 0.3363, 0.6302], ["O", 0.3444, 0.5426, 0.8176], ["O", 0.8306, 0.6823, 0.9643], ["Al", 0.417, 0.6161, 0.8819], ["Ge", 0.3173, 0.4966, 0.9449], ["Ge", 0.6775, 0.6806, 0.717], ["O", 0.3853, 0.5255, 0.6767], ["O", 0.5071, 0.5197, 0.6296], ["Ge", 0.6021, 0.99, 0.6619], ["O", 0.9092, 0.7074, 0.7976], ["Ge", 0.7417, 0.5694, 0.8096], ["O", 0.3389, 0.1741, 0.9656], ["O", 0.8585, 0.7713, 0.7297], ["O", 0.0771, 0.1614, 0.8746], ["Ge", 0.2678, 0.1396, 0.729], ["O", 0.6712, 0.3656, 0.9636], ["O", 0.685, 0.68, 0.6773], ["O", 0.1769, 0.8001, 0.63], ["O", 0.8267, 0.6751, 0.6285], ["O", 0.7629, 0.051, 0.8641], ["O", 0.4973, 0.7905, 0.7966], ["O", 0.42, 0.2322, 0.7524], ["O", 0.4669, 0.4918, 0.9638], ["Ge", 0.8453, 0.9569, 0.7357], ["O", 0.1707, 0.8271, 0.9661], ["Ge", 0.2143, 0.3771, 0.8344], ["O", 0.9948, 0.9833, 0.9638], ["Al", 0.9896, 0.4983, 0.6951], ["O", 0.4349, 0.6466, 0.919], ["O", 0.8495, 0.5202, 0.6754], ["Ge", 0.8281, 0.3474, 0.6478], ["O", 0.7582, 0.1016, 0.8039], ["O", 0.8499, 0.1972, 0.9639], ["O", 0.1696, 0.9543, 0.7356], ["O", 0.0303, 0.3015, 0.8273], ["O", 0.9897, 0.0209, 0.6345], ["Al", 0.0328, 0.804, 0.7185], ["Al", 0.947, 0.08, 0.667], ["O", 0.474, 0.8, 0.6709], ["Ge", 0.0451, 0.5146, 0.7526], ["O", 0.1609, 0.5791, 0.6731], ["Al", 0.3608, 0.2135, 0.9296], ["O", 0.4787, 0.0532, 0.8673], ["O", 0.0045, 0.8118, 0.6808], ["O", 0.6241, 0.4404, 0.7848], ["O", 0.2448, 0.453, 0.8709], ["O", 0.488, 0.9606, 0.9625], ["O", 0.2629, 0.2436, 0.8296], ["O", 0.9514, 0.2065, 0.9144], ["O", 0.625, 0.9438, 0.9107], ["O", 0.8849, 0.3199, 0.6809], ["Al", 0.8711, 0.8504, 0.8023], ["O", 0.5989, 0.4993, 0.7246], ["Ge", 0.6917, 0.3998, 0.9256], ["Ge", 0.5665, 0.9792, 0.7913], ["O", 0.344, 0.6638, 0.9651], ["O", 0.1717, 0.3544, 0.9668], ["O", 0.8335, 0.3692, 0.9164]]}, "definitions": "The barrier for holes is the channel's valence edge less the insulator's, and that for electrons is the insulator's conduction edge less the channel's. By our own rule, the glass's valence edge passes over one filled level for every 20 anions, which in oxides usually puts it 0.2 to 0.7 eV under the highest, and with nitrogen can put it further. Its conduction edge passes over up to as many empty levels that are spread over fewer than ten atoms.", "notes_on_the_results": {"why_null": "Most of this design's stacks have no gap, so charge can cross their interfaces and pin the line-up. The mean barriers are left null, as are those of each stack with no gap."}, "run_times": ["r²SCAN and HSE06 on the channel's crystal (8 atoms): 8 s on 16 vCPUs (Intel Xeon).", "melt, quench and vibrations of the glass with PET-MAD, 6 runs (121 atoms): 3,716 to 3,879 s each on 4 vCPUs (AMD EPYC).", "r²SCAN relaxation of the glass in the DFT code, 6 runs (121 atoms): 170 to 587 s each on 16 vCPUs (AMD EPYC, Intel Xeon).", "levels of the glass in the DFT code, once with HSE06 and twice with dielectric-dependent PBE0, 6 runs (121 atoms): 421 to 585 s each on 16 vCPUs (AMD EPYC, Intel Xeon).", "melt and quench of the insulator on the channel with PET-MAD, 10 runs (290 atoms): 1,272 to 2,353 s each on 16 vCPUs (AMD EPYC).", "r²SCAN relaxation of the stack in the DFT code, 10 runs (386 atoms): 254 to 558 s each on 16 vCPUs (AMD EPYC, Intel Xeon)."]}